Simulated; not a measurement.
{"formula": "ScZr4Se8", "space_group": "R-3m", "property": "optical response and colour of a metal", "method": {"name": "r²SCAN", "program": "dft", "known_error": "In our tests on 21 metals, its reflectance near 633 nm missed the measured one by 4 percentage points in the median, but by 19 to 28 in copper, TiN and AuAl₂, and in an earlier test by 38 in VN."}, "notes": ["The spectrum is that of independent particles, without local fields or spin–orbit coupling. The free electrons' damping isn't calculated, but taken as 0.1 eV. The transitions between bands are smeared by 0.1 eV, and their lifetimes, which would smooth peaks and dips, are left out.", "A reflectance is a flat surface's at normal incidence, and the colour is that of its mirror reflection in daylight. They and ε are means over polarisations. The film is free-standing and has that mean ε, and the sunlight is AM1.5G. The sphere is far smaller than the wavelength, and a value for a range is a mean over photon energy. The dip is the lowest clear local minimum from 390 to 750 nm, and its place is only rough.", "The lowest plasmon is taken as the first energy at which ε₁ rises through zero with an ε₂ under 2, or under 5 if that zero is sharp. The strongest peak of energy loss can lie far higher."], "values": {"unscreened_plasma_energy_of_free_electrons_eV": 3.39, "least_unscreened_plasma_energy_over_polarisations_eV": 2.28, "polarisation_of_plasmon_and_onset": "across c", "lowest_plasmon_eV": 1.27, "interband_onset_eV": null, "width_of_clear_window_above_plasmon_eV": 0.0, "reflectance_percent": {"450 nm": 26, "550 nm": 41, "633 nm": 31, "650 nm": 30}, "permittivity_at_633_nm": {"ε1": 9.7, "ε2": 6.2}, "dip_in_reflectance": {"wavelength_nm": 400, "reflectance_percent": 20}, "interband_ε2": {"0.5 eV": 7.2, "0.75 eV": 5.6, "1 eV": 1.6, "1.25 eV": 1.6, "1.5 eV": 4.0, "2 eV": 6.9, "3 eV": 4.0, "5 eV": 9.8}, "colour_CIELAB": {"L*": 68, "a*": -13, "b*": 15, "C*": 19}, "sunlight_absorbed_by_an_opaque_piece_percent": 64, "daylight_through_a_10_nm_film_percent": 40, "width_of_hyperbolic_range_eV": 0.3, "absorption_of_a_small_sphere_in_water_um2_per_um3": {"400 to 700 nm": 16, "700 to 1350 nm": 11}, "mean_interband_ε2_from_800_to_2500_nm": 3.6}, "structure": {"cell": {"a": 7.531, "c": 19.188}, "sites": [["Sc", "3a", 0, 0, 0], ["Zr", "3b", 0, 0, 0.5], ["Zr", "9d", 0.5, 0, 0.5], ["Se", "6c", 0, 0, 0.2485], ["Se", "18h", 0.1648, 0.8352, 0.5856]], "relaxed_in": "r²SCAN", "starting_structure": "a calculated one from the Alexandria database"}, "ground_state": {"method": "r²SCAN", "program": "dft", "energy_above_hull_meV_per_atom": 2, "magnetic_order": "none"}, "notes_on_the_results": {"notes": ["The free electrons' plasma energy is 3.39 eV (3.8 across c and 2.3 along c). The plasmon is given for light polarised across c, where the crystal conducts best. With the transitions between bands, the lowest plasmon lies at 1.27 eV, where that polarisation's ε₁ rises through zero and ε₂, with the free electrons' part, is 2.3. With such a loss a zero counts only if its width is under a fifth of its energy, and this one's width is 0.19 eV, which depends on the assumed damping. By axis, the lowest plasmons are: 1.27 eV across c and none under 8 eV (a zero at 0.80 eV is too damped) along c.", "Up to 8 eV, the mean ε₂ of the transitions between bands has local peaks of 13 at 2.2 eV and 11 at 5.5 eV. For light polarised across c, the ε₂ of the transitions between bands is already over 1 at 0.3 eV, the lowest energy that is looked at, so no onset is given. It is over 1 at the plasmon, so no clear window, in which it would stay under 1, opens there.", "At 633 nm, depending on the polarisation, it reflects 34% across c and 26% along c, a contrast of 8 points.", "Between 0.5 and 5 eV, a small sphere of it in water absorbs with its most prominent peak at 1.15 eV, where its cross-section for each volume is 32 μm² per μm³ and ε is −3.2 + 2.5i for the polarisation that absorbs most. The sphere's plasmon needs ε₁ near −3.5 and a small ε₂.", "From 0.87 eV to 1.17 eV the crystal is hyperbolic: ε₁ is negative for one polarisation and positive for another, and in both larger in size than ε₂. The loss matters least at 0.94 eV, where ε is −11 + 4.3i across c and 3.5 + 1.3i along c. Its lower end is set by the positive ε₁, and just beyond it ε is 1.6 + 1.7i along c. Its upper end is set by the negative ε₁, and just beyond it ε is −2.3 + 2.4i across c."]}, "run_times": {"this_property": ["r²SCAN single point with independent-particle optics (13 atoms, 6×6×6 k-mesh, 208 bands, k·p interpolation between the k-points): 2.1 min on 4 vCPUs (AMD EPYC)."]}}